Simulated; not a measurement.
{"material": "amorphous Si₅₈H₄₂ at 1.776 g/cm³", "nominal_atomic_percent": {"H": 42.0, "Si": 58.0}, "how_its_cells_were_made": "Learned potentials (NEPs) cooled 6 melts of about 143 atoms (starting temperature 2100 to 2500 K) at 4.7 to 310 K/ps, at the stated density. Of several coolings of each, the amorphous one of lowest energy was annealed by the learned potential PET-MAD. The amorphous ones were 6 from NEP89. VASP, in r²SCAN+rVV10 without spin, then relaxed each glass's atoms at 0 K. Springs hindered gas molecules from forming while it was hot. The density is an input. So fast a quench leaves far more dangling bonds than a real film has, and the composition may really crystallise or unmix.", "cell": "Number 3 of 6. One cell's values scatter about the glass's.", "atoms_in_the_cell": {"H": 60, "Si": 83}, "structure": {"method": "A learned potential's quench, last relaxed in r²SCAN+rVV10 by our DFT code.", "cubic_cell_side_angstrom": 13.077, "positions_angstrom": {"H": [[1.44, 11.67, 4.9], [6.37, 9.98, 12.9], [1.48, 1.39, 1.38], [0.07, 0.16, 2.91], [12.63, 11.87, 9.03], [1.46, 3.99, 5.51], [3.03, 7.45, 1.56], [3.42, 12.68, 7.12], [2.06, 0.85, 5.72], [2.12, 9.05, 0.13], [11.68, 7.4, 6.07], [0.03, 5.9, 4.85], [2.82, 3.61, 9.72], [0.06, 6.65, 3.01], [11.17, 8.68, 3.42], [7.2, 3.5, 2.02], [5.08, 10.03, 5.66], [12.62, 4.37, 2.07], [8.92, 12.77, 1.98], [5.19, 11.23, 7.52], [4.05, 1.83, 2.3], [5.0, 9.43, 11.58], [1.61, 0.91, 8.06], [5.36, 7.68, 6.56], [2.9, 7.24, 4.28], [1.86, 9.97, 3.12], [11.95, 9.62, 11.01], [1.09, 4.8, 8.0], [1.92, 1.96, 12.33], [9.26, 8.54, 4.8], [2.91, 10.07, 9.19], [10.62, 1.03, 2.99], [1.36, 11.33, 12.84], [3.77, 10.17, 2.61], [2.51, 0.35, 3.44], [10.03, 1.91, 0.95], [2.13, 4.94, 11.91], [1.72, 8.99, 10.93], [4.9, 5.41, 6.56], [9.61, 4.15, 6.38], [12.38, 1.05, 10.86], [12.65, 10.55, 3.61], [9.79, 4.32, 2.13], [9.36, 6.66, 7.5], [7.78, 7.53, 6.43], [1.77, 5.16, 1.58], [12.34, 0.95, 0.75], [2.42, 6.48, 7.5], [1.13, 2.33, 9.98], [0.79, 8.31, 5.57], [7.25, 9.95, 7.44], [9.01, 6.01, 5.02], [0.45, 9.45, 9.56], [3.78, 5.64, 0.09], [1.42, 11.3, 10.66], [7.88, 7.19, 4.04], [11.89, 2.08, 5.49], [3.06, 12.33, 0.55], [12.84, 3.7, 0.12], [6.66, 6.93, 2.47]], "Si": [[6.55, 5.09, 12.48], [8.21, 2.2, 4.04], [3.87, 6.27, 3.67], [5.49, 5.65, 5.21], [9.37, 1.82, 12.69], [11.67, 9.58, 12.47], [3.4, 2.15, 12.48], [2.68, 7.86, 8.02], [9.54, 10.52, 12.9], [7.93, 12.65, 9.23], [13.07, 7.69, 1.95], [9.7, 6.43, 8.93], [6.68, 0.4, 3.51], [8.44, 9.79, 10.95], [0.14, 1.33, 2.0], [11.4, 7.46, 0.34], [6.3, 3.31, 0.83], [1.59, 6.33, 11.82], [6.26, 12.83, 1.15], [11.18, 1.45, 6.66], [7.55, 12.87, 6.91], [4.93, 1.1, 9.45], [5.02, 1.57, 4.92], [9.8, 11.52, 9.98], [1.46, 3.36, 4.16], [8.65, 6.01, 12.39], [6.68, 10.49, 1.19], [8.7, 9.34, 1.66], [9.3, 7.01, 1.35], [0.2, 10.85, 0.54], [5.27, 7.35, 2.16], [0.47, 9.86, 2.63], [4.93, 6.58, 0.02], [12.03, 5.97, 5.87], [2.09, 12.6, 7.8], [9.88, 3.99, 11.81], [11.48, 11.08, 8.46], [11.52, 3.04, 8.45], [11.93, 6.83, 9.32], [12.18, 4.01, 11.9], [7.61, 11.66, 4.89], [1.89, 7.67, 0.64], [4.06, 3.06, 1.44], [6.53, 11.04, 10.22], [7.51, 3.48, 9.31], [6.99, 7.5, 5.17], [5.97, 10.14, 8.18], [12.7, 5.05, 7.92], [2.58, 11.41, 9.75], [2.7, 1.38, 4.49], [10.02, 11.51, 4.59], [6.19, 9.71, 4.72], [2.5, 7.85, 10.38], [11.57, 12.14, 6.36], [12.38, 6.3, 11.57], [4.99, 8.07, 7.94], [11.65, 12.45, 0.67], [12.58, 8.98, 8.53], [8.89, 1.57, 6.22], [8.25, 7.43, 10.46], [10.07, 3.53, 3.37], [9.88, 9.36, 3.73], [9.68, 4.15, 9.49], [10.14, 12.72, 12.02], [4.63, 8.01, 11.29], [4.05, 3.08, 10.38], [6.01, 6.97, 9.73], [10.04, 4.96, 5.21], [12.76, 2.39, 10.31], [4.21, 13.03, 12.97], [7.13, 1.41, 12.78], [12.43, 3.25, 3.03], [5.63, 1.13, 7.18], [7.18, 2.9, 7.12], [10.28, 12.71, 2.59], [1.05, 9.12, 6.79], [4.54, 12.23, 10.76], [6.44, 3.52, 4.97], [7.06, 1.44, 10.34], [0.81, 11.42, 6.23], [5.15, 9.61, 2.64], [2.7, 4.58, 2.59], [5.82, 4.69, 10.31]]}}, "density": {"method": "It's an input.", "g_per_cm3": 1.78}, "pressure": {"method": "The static pressure at that density, in r²SCAN+rVV10 by our DFT code.", "known_error": "It was within 1.5 GPa of VASP's in 19 films. It depends on the quench, and isn't a prediction of a deposited film's stress.", "gpa": 1.1}, "thermal_conductivity": {"method": "Calculated by the harmonic theory of Allen and Feldman, in r²SCAN+rVV10 without spin, by our plane-wave PAW DFT code. That relaxed the cell's atoms again at its volume, to 0.003 eV/Å, and found its force constants by perturbation theory, at 500 eV and the k-point (¼, ¼, ¼). They were interpolated to 4×4×4 wavevectors, with the long-ranged forces of the Born charges. A mode's diffusivity sums its couplings to the others by the heat flux, and we gave that sum's delta function a Gaussian's standard deviation of 1.1 meV, which is four spacings of the lower half of the modes. The modes have Bose–Einstein statistics, and the structure is frozen at every temperature. Anharmonicity, the long free paths of sound waves, any electrons' heat and a film's interfaces are left out.", "known_error": "It failed its check, and can read far too low. For 17 films of silicon nitride, silicon and carbon at room temperature, it gave a median 0.7 of the measured value, and 0.4 to 1.0 for eight in ten. It told them apart no better than one constant does. Hydrogenated silicon came out at a third of the measured value, and a bulk diamond-like carbon at under a tenth. Three carbon films read 0.8 to 1.5 at room temperature, and 0.4 to 0.9 at 100 K.", "at_300_k_w_per_m_k": 0.433, "along_x_y_and_z_at_300_k_w_per_m_k": [0.374, 0.491, 0.433], "by_temperature_w_per_m_k": {"100 K": 0.269, "150 K": 0.338, "200 K": 0.382, "250 K": 0.412, "300 K": 0.433, "400 K": 0.458, "500 K": 0.471, "600 K": 0.48}}, "dielectric_response": {"method": "Perturbation theory in r²SCAN+rVV10 by our DFT code, on a shifted 2×2×2 mesh, with the ions' part from the harmonic modes at Γ. One soft mode can dominate that part in a cell.", "known_error": "These weren't checked against measurements, and defect levels in a quenched cell's gap can inflate them. In 16 cells the electronic constant was a median 7% above that of a method in VASP, and the static one 11%.", "electronic_dielectric_constant": 8.03, "static_dielectric_constant": 9.34, "mean_born_charges_e": {"H": -0.54, "Si": 0.39}}, "run_times": ["r²SCAN+rVV10 relaxation, perturbation theory with a field and Allen–Feldman sums in our DFT code (143 atoms): 2,138 s on 16 vCPUs (AMD EPYC)."]}